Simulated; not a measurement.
{"formula": "Ti4OS8Cl6", "space_group": "C2/c", "property": "relaxed structure and formation energy", "method": {"name": "r²SCAN+rVV10", "program": "dft", "known_error": "On crystals of molecules or chains in our tests, it missed measured formation enthalpies by 0.07 eV per atom and volumes by 3% on average. Its competing phases and elements may have used any of our builds. Put on one zero, their energies agreed within 0.13 meV per atom in nine of ten, but about one magnetic run in fifty ended in another state."}, "notes": ["The hull is built from a list of measured and predicted phases of these elements, in the same method. Most of those were relaxed by a learned potential and then loosely by DFT, which in a few left the potential's cell as it was.", "In our tests the cohesive energies of 22 transition metals missed by 0.4 eV per atom on average, and a compound carries its elements' errors in proportion.", "The cohesive energy is relative to free atoms, and not to free molecules.", "A label such as Ti1 counts that element's sites, in the structure's order.", "Another structure of this formula may hold other molecules, as an isomer does, and then isn't a form of the same compound."], "caution": "Some of these results are doubtful; see the notes after them.", "structure": {"cell": {"a": 9.127, "b": 16.13, "c": 12.632, "beta": 107.56}, "sites": [["Ti", "8f", 0.0517, 0.189, 0.1432], ["Ti", "8f", 0.1802, 0.0324, 0.2881], ["O", "4e", 0, 0.1105, 0.25], ["S", "8f", 0.0122, 0.0678, 0.672], ["S", "8f", 0.1147, 0.2883, 0.2917], ["S", "8f", 0.1864, 0.3453, 0.7661], ["S", "8f", 0.2168, 0.0695, 0.1134], ["Cl", "8f", 0.0543, 0.263, 0.9949], ["Cl", "8f", 0.1066, 0.4624, 0.1319], ["Cl", "8f", 0.1868, 0.1092, 0.4646]], "relaxed_in": "r²SCAN+rVV10", "before_relaxation": {"source": "a measured one from the Crystallography Open Database", "space_group": "C2/c", "cell": {"a": 9.173, "b": 16.325, "c": 12.685, "beta": 108.35}, "sites": [["Ti", "8f", 0.0493, 0.1875, 0.1427], ["Ti", "8f", 0.1808, 0.0334, 0.2903], ["O", "4e", 0, 0.1104, 0.25], ["S", "8f", 0.011, 0.0654, 0.6723], ["S", "8f", 0.1145, 0.2857, 0.2917], ["S", "8f", 0.1872, 0.3461, 0.7649], ["S", "8f", 0.2137, 0.07, 0.1151], ["Cl", "8f", 0.0534, 0.2605, 0.9958], ["Cl", "8f", 0.1086, 0.4621, 0.133], ["Cl", "8f", 0.1894, 0.1089, 0.4659]]}}, "values": {"formation_energy_eV_per_atom": -1.518, "energy_above_hull_meV_per_atom": 0, "cohesive_energy_eV_per_atom": 4.41, "band_gap_eV": 1.78, "gap_is_direct": false, "least_direct_gap_eV": 1.82, "density_g_per_cm3": 2.53, "volume_Å3_per_atom": 23.33, "magnetic_order": "none", "dimensions_of_bonding": 0, "is_polar": false, "nearest_neighbours_Å": {"Ti–O": 2.01, "S–S": 2.04, "Ti–Cl": 2.21}, "neighbours": {"Ti1 and Ti2": "1 O at 2.01 Å, 2 Cl (1 at 2.21 to 2.23 and 1 at 2.53 to 2.54 Å) and 4 S at 2.38 to 2.55 Å", "O": "4 Ti at 2.01 Å", "S1, S2, S3 and S4": "1 S at 2.04 to 2.05 Å and 2 Ti at 2.38 to 2.55 Å", "Cl1 and Cl2": "1 Ti at 2.21 to 2.23 Å", "Cl3": "2 Ti at 2.53 and 2.54 Å (89° apart)"}, "shortest_distances_of_other_pairs_Å": {"Ti–Ti": 3.12}, "lowest_mixture_of_other_formulas": [{"formula": "TiS3", "space_group": "P2_1/m", "share_of_atoms": 0.421, "formation_energy_eV_per_atom": -1.161, "structure_is_from": "the Materials Project"}, {"formula": "TiCl4", "space_group": "C2/c", "share_of_atoms": 0.395, "formation_energy_eV_per_atom": -1.897, "structure_is_by_analogy": true}, {"formula": "S", "share_of_atoms": 0.105}, {"formula": "TiO2", "space_group": "Pbcn", "share_of_atoms": 0.079, "formation_energy_eV_per_atom": -3.38, "structure_is_from": "the Materials Project"}], "energy_above_that_mixture_meV_per_atom": -14}, "measured": ["Measured at an unlisted temperature: a = 9.173 Å, b = 16.325 Å, c = 12.685 Å and β = 108.35° (Krug et al., Zeitschrift für Naturforschung B 43, 1501, 1988; COD 7222911). The relaxed volume is 1.7% smaller. In the measured cell, the relaxed fractional coordinates put every atom within 0.05 Å of its measured place."], "notes_on_the_results": {"notes": ["DFT reaches this structure both by itself and after a learned potential has taken the relaxation's first steps. No distortion of lower symmetry was looked for, except any that an order of spins or orbitals brings, so the crystal may be unstable against one.", "Through its 1 O, 4 S and 2 Cl, each Ti shares faces with 2 Ti, and an edge with 1 Ti.", "The strongest bonds, judged by their lengths, form separate Ti₄OS₈Cl₆ groups, and the shortest contact between those is S–S at 3.30 Å.", "The formation energy is relative to ω-Ti (lower in r²SCAN+rVV10 than its usual form), O₂ molecules, orthorhombic S₈ and Cl₂ molecules.", "The TiCl₄ in the mixture lies 12 meV per atom below a measured form, which is in space group P2_1/c (COD 2201249).", "The TiO₂ in the mixture lies 9 meV per atom below its usual form, which is in space group P4_2/mnm (COD 9001681).", "Another structure of this formula, one built by analogy with a form of Ti₄OS₈Br₆, in space group P2_1/c, is level with the crystal, and its volume is about 3% larger.", "The relaxed crystal is itself among the listed phases, one from the Materials Project, and the Materials Project or the COD lists a sample in its space group.", "No moments survive from a start with parallel spins.", "The band gap is indirect, from a point near k = (0.42, 0.11, 0.11) to Γ. The least direct gap lies at the zone-boundary point k = (0, 1, 0). Here k is in the reciprocal axes of the conventional cell.", "In our tests on crystals of molecules, so narrow a gap in r²SCAN+rVV10 was typically 25 to 40% narrower than HSE06's."]}, "run_times": {"relaxation_and_ground_state": ["The learned potential PET-MAD, first guess at the structure, which DFT may not use (38 atoms): 14 s on 4 vCPUs (AMD EPYC).", "r²SCAN+rVV10 single point, 2 runs (38 atoms, 12 k-points, spin-polarised): 9 to 24 s each on 16 vCPUs.", "r²SCAN+rVV10 relaxation, 4 runs (38 atoms): from 10 s (45 k-points, 2 steps) to 26 s (12 k-points, 4 steps) on 16 vCPUs, summing to 81 s.", "r²SCAN+rVV10 single point with band energies, 2 runs (38 atoms, 12 k-points): 16 s (bands at 45 k-points) and 27 s (bands at 19 k-points) on 16 vCPUs.", "Together these used 43 vCPU-minutes."]}}